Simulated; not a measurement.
{"formula": "Mg14ZrMn", "space_group": "Amm2", "property": "magnetic ground state among collinear orders", "method": {"name": "r²SCAN", "program": "dft", "known_error": "On metals of V to Ni other than oxides and halides in our tests, it told rightly whether a magnet has a net moment or is an antiferromagnet in 82 of 96, made strong magnets' net moments 14% too large on average, and gave moments to 13 of 22 that have no magnetic order. Its competing phases and elements may have used any of our builds. Put on one zero, their energies agreed within 0.13 meV per atom in nine of ten, but about one magnetic run in fifty ended in another state."}, "notes": ["The moments are spins alone, and a site's is that within a sphere whose radius is about 0.4 of its atom's shortest bond.", "Plain r²SCAN's moments in the antiferromagnetic metals that we tested were about right where the measured ones are large, but 1 to 2 μB too high where those are about 2 μB or less. Plain r²SCAN also gives moments, small or large, to many metals that have no magnetic order."], "caution": "Some of these results are doubtful; see the notes after them.", "values": {"magnetic_order": "antiferromagnetic", "kind_of_order_is_decided_in_this_method": true, "net_moment_μB_per_formula_unit": 0.0, "site_moments_μB": {"Zr": [0.75, -0.75], "Mn": [4.27, -4.27]}, "list_of_orders": [{"order": "the ground state's order (spins opposed in none of the Mn–Mn pairs at 6.26 Å, all at 6.37 Å and all at 10.14 Å)", "energy_meV_per_magnetic_atom": -40}, {"order": "spins opposed in none of the Mn–Mn pairs at 6.26 Å, all at 6.37 Å and none at 10.14 Å", "energy_meV_per_magnetic_atom": -1.5}, {"order": "parallel spins", "energy_meV_per_magnetic_atom": 0}, {"order": "spins opposed in none of the Mn–Mn pairs at 6.26 Å, none at 6.37 Å and all at 10.14 Å", "energy_meV_per_magnetic_atom": 9.9}, {"order": "spins opposed in all of the Mn–Mn pairs at 6.26 Å, half at 6.37 Å and none at 10.14 Å", "energy_meV_per_magnetic_atom": 25}]}, "structure": {"cell": {"a": 10.135, "b": 6.259, "c": 11.102}, "sites": [["Mg", "2a", 0, 0, 0.0006], ["Mg", "2a", 0, 0, 0.5], ["Mg", "4c", 0.2481, 0, 0.6642], ["Mg", "4c", 0.2606, 0, 0.1605], ["Mg", "4d", 0, 0.2476, 0.2503], ["Mg", "4e", 0.5, 0.2457, 0.7544], ["Mg", "8f", 0.2541, 0.2506, 0.9164], ["Zr", "2b", 0.5, 0, 0.5046], ["Mn", "2b", 0.5, 0, 0.9949]], "relaxed_in": "r²SCAN", "starting_structure": "a calculated one from the Alexandria database"}, "ground_state": {"method": "r²SCAN", "program": "dft", "energy_above_hull_meV_per_atom": 52}, "notes_on_the_results": {"notes": ["By their coarse meshes of k-points, the list's energies can be several meV off.", "Spins are parallel out to 6.26 Å, and opposed in all of the Mn–Mn pairs at 6.37 Å. The spins form alternating (102) layers, 4.9 Å apart.", "This is the lowest state found from seven collinear starts. The list's distances and energies, per Mn, are from rougher runs with fewer k-points, on the structure relaxed from parallel spins. With the two compared states relaxed and with the full k-points, this state lies 49 meV per Mn below parallel spins. The list leaves out further states, from +38 up."]}}